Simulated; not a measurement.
{"formula": "FePS", "space_group": "P2_1/c", "property": "point defect", "of": {"defect": "Cl on S's site"}, "method": {"name": "DD-RSH-CAM supercell at one k-point, with the atoms held where r²SCAN left them after a search in PBEsol, and corrected for its size", "program": "VASP 6.6.1, with our DFT code for the band gap and the permittivities, and pydefect 0.10.1 for the correction", "known_error": "Seventeen donors' levels were 0.19 eV from measured ones on average, but the six deeper than 0.1 eV were 0.4 off and the worst 1.7."}, "notes": ["Charges from +1 to −1 were calculated, in a supercell of 72 atoms whose images lie 10.5 Å apart. There, at one mean-value k-point, away from Γ, VASP relaxed ten defect structures with PBEsol, and then, with r²SCAN, the best at each charge that the defect held. A relaxation stops, often at its first step in the second functional, once it is predicted to gain under 4 meV more in the first or 8 meV in the second, and that gain is counted. One that runs out of steps may have up to 50 meV left. The size correction (after Kumagai and Oba) uses a static permittivity of 27 to 31 by axis.", "VASP then ran DD-RSH-CAM on three of the defect's structures and on the perfect cell, with the atoms held. Those are the states that were stable in r²SCAN or might become so, and the hybrid hasn't tested any other charge. The valence-band top is the perfect cell's highest level, moved by r²SCAN's step from its k-point to the true top, and the gap of 0.7 eV is DD-RSH-CAM's by our DFT code. DD-RSH-CAM's share of exact exchange falls from 100% at short range to 5% at long range, which is the inverse of the crystal's electronic permittivity, and is half way between at 0.3 Å. Where a band edge is made of d levels whose shell isn't full, DD-RSH-CAM's gap can be far too wide: by 1 to 3 eV in the monoxides from MnO to NiO (Liu et al., 2020, J. Phys.: Condens. Matter 32, 015502). In our tests it is 0.7 eV too wide in TiO₂, whose shell is empty, and in LiCoO₂, whose cobalt has no moment, it is 6.5 eV where HSE06 gives 4.2.", "Only the nearest neighbours are listed, so longer bonds may be left out."], "caution": "Some of these results are doubtful; see the notes after them.", "values": {"host_band_gap_eV": 0.67}, "structure": {"cell": {"a": 5.5, "b": 5.489, "c": 5.544, "beta": 111.11}, "sites": [["Fe", "4e", 0.2235, 0.0008, 0.2075], ["P", "4e", 0.3524, 0.6264, 0.1266], ["S", "4e", 0.1596, 0.1255, 0.8162]], "relaxed_in": "r²SCAN", "starting_structure": "a calculated one from the Materials Project"}, "ground_state": {"method": "r²SCAN", "program": "our DFT code", "energy_above_hull_meV_per_atom": 37, "magnetic_order": "none"}, "notes_on_the_results": {"notes": ["In a hybrid, at least one of this crystal's defects came out stable throughout the gap with its spin spread over many atoms. So the host's own atoms probably take moments in any cell that has spin, which then lies far too low beside those that were run without it. No charge or level here is settled.", "As the Fermi level rises through the gap, the defect's charge seems to go from +1 to −1. (+1/−1) isn't settled, and came out 0.43 eV above the valence-band top and 0.23 eV below the conduction-band bottom. It takes more than one electron at once (negative U), and there the charge 0 lies 0.20 eV higher by a hydrogen-like estimate.", "Counting from the valence-band top, the study from r²SCAN's energies, in HSE06's gap of 1.2 eV, has (+1/0) at 0.74 eV. That puts (+1/0) 0.45 eV below HSE06's conduction-band bottom.", "At a charge of +1, it has 3 Fe at 2.18 to 2.22 Å and 1 P at 2.43 Å, where S had 3 Fe at 2.19 Å and 1 P at 2.22 Å. At a charge of −1, it has 3 Fe at 2.26 to 2.29 Å and 1 P at 2.42 Å, where S had 3 Fe at 2.19 Å and 1 P at 2.22 Å.", "In DD-RSH-CAM some of the charge is in a band at a charge of 0, so that state is left out.", "These further numbers aren't settled. A state at a charge of 0 isn't counted, since some of the charge is in a band. If it is counted, then by DD-RSH-CAM's own states, at +1, 0 and −1, the charge is 0 throughout the gap. The energy of so spread an electron depends on the cell. At its one k-point, the perfect crystal's lowest empty level lies 0.33 eV above the conduction-band bottom, and the electron gains up to 0.10 eV by exchange with itself.", "The remaining notes are on the crystal's structure and ground state.", "The crystal lies 37 meV per atom above another structure of this formula, one from our own calculations in space group P2_1/c too but with its atoms arranged differently.", "At its size, the gap in r²SCAN is typically 20 to 40% too narrow, by our tests, and can be under half the real one."]}, "run_times": {"this_property": ["Our DFT code, r²SCAN DFPT permittivity and Born charges with their ground state (12 atoms, 150 k-points, further k-points of its own for the field's response): 20 s on 16 vCPUs (AMD EPYC).", "Our DFT code, RPA@r²SCAN dielectric matrix at one q-point with its ground state (12 atoms, 4 k-points, 651 empty bands, 150 eV screening cutoff): 10 s on 16 vCPUs (AMD EPYC).", "Our DFT code, DD-RSH-CAM single point, 2 runs (12 atoms, 96 k-points): 83 to 84 s each on 16 vCPUs (AMD EPYC).", "Our DFT code, DD-RSH-CAM's screened stand-in single point with band energies (12 atoms, 96 k-points, bands at 4 k-points): 1.9 min on 16 vCPUs (AMD EPYC).", "Our DFT code, r²SCAN single point (12 atoms, 72 k-points): 7 s on 4 vCPUs (AMD EPYC).", "Our DFT code, HSE06 single point with band energies (12 atoms, 96 k-points, bands at 4 k-points): 2.2 min on 16 vCPUs (AMD EPYC).", "Our DFT code, r²SCAN single point with band energies (12 atoms, 144 k-points, bands at 4 k-points): 12 s on 4 vCPUs (AMD EPYC).", "Our DFT code, r²SCAN DFPT Γ-point phonons, permittivity and Born charges with their ground state (12 atoms, 150 k-points, further k-points of its own for the field's response): 37 s on 16 vCPUs (AMD EPYC).", "pydefect, finite-size charge corrections, 12 runs: 2 to 3 s each on 4 vCPUs (AMD EPYC), summing to 29 s.", "Its runs, timed or not, include those on the perfect crystal, and the semilocal search for the defect's structures."]}}